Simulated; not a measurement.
{"series": "Defects on Ga's site in α-Ga2O3, at a charge of +2, as scatterers of heat", "what_changes": "the guest", "about": "These values are gathered from the members' own records, and the series may have further members that aren't given here. A pair of members is compared in the methods that have both. The methods disagree on it if two put it in opposite orders, each by more than any stated margin, and it's otherwise too close to tell if one is within that margin. Signs are counted likewise. A percentage is null where the mean size is within the margin. Agreement between methods doesn't show that they're right.", "quantities": [{"quantity": "the thermal resistivity that 1e20 defects per cm³ add at 300 K, in m K/kW", "methods_and_checks": ["Each value is from VASP's force constants in that method, our T-matrix for one defect, and phono3py's Boltzmann equation, with our own sum over the three lowest branches. HSE06 and PBEsol take part of their force constants from r²SCAN, so the three aren't independent. Scattering by free carriers is left out, and for dopants that give them the measured added resistivity is typically four times r²SCAN's. For other impurities r²SCAN's is typically off by a factor of 1.6, either way. Both missed our pass mark of 1.5. Defects nearly always lower the conductivity, so the tally of signs says little here."], "members": [{"member": "P", "r²SCAN": 5.64, "HSE06": 6.32, "PBEsol": 5.69}, {"member": "Fe", "r²SCAN": 6.35, "HSE06": 6.97, "PBEsol": 6.88}, {"member": "As", "r²SCAN": 3.85, "HSE06": 4.32, "PBEsol": 3.8}, {"member": "Sb", "r²SCAN": 4.29, "HSE06": 4.47, "PBEsol": 4.46}, {"member": "Ta", "r²SCAN": 14.3, "HSE06": 14.1, "PBEsol": 15.4}], "agreement": {"all methods": {"on_each_member's_sign": {"agree": 5, "disagree": 0}, "on_each_pair's_order": {"agree": 10, "disagree": 0}}, "HSE06 against r²SCAN": {"on_each_member's_sign": {"agree": 5, "disagree": 0}, "on_each_pair's_order": {"agree": 10, "disagree": 0}, "mean_difference": 0.35, "mean_absolute_difference_as_percent_of_the_mean_size": 6.2, "mean_absolute_difference_in_changes_between_members_as_percent_of_their_mean_size": 9.6}, "PBEsol against r²SCAN": {"on_each_member's_sign": {"agree": 5, "disagree": 0}, "on_each_pair's_order": {"agree": 10, "disagree": 0}, "mean_difference": 0.36, "mean_absolute_difference_as_percent_of_the_mean_size": 5.5, "mean_absolute_difference_in_changes_between_members_as_percent_of_their_mean_size": 12.1}}}, {"quantity": "the fall in the conductivity, as a mean over directions, at 300 K with 1e20 defects per cm³, in per cent", "methods_and_checks": ["Each value is from VASP's force constants in that method, our T-matrix for one defect, and phono3py's Boltzmann equation, with our own sum over the three lowest branches. HSE06 and PBEsol take part of their force constants from r²SCAN, so the three aren't independent. Scattering by free carriers is left out, and for dopants that give them the measured added resistivity is typically four times r²SCAN's. For other impurities r²SCAN's is typically off by a factor of 1.6, either way. Both missed our pass mark of 1.5. Defects nearly always lower the conductivity, so the tally of signs says little here."], "members": [{"member": "P", "r²SCAN": 8.4, "HSE06": 8.4, "PBEsol": 7.9}, {"member": "Fe", "r²SCAN": 9.3, "HSE06": 9.2, "PBEsol": 9.4}, {"member": "As", "r²SCAN": 5.9, "HSE06": 5.9, "PBEsol": 5.4}, {"member": "Sb", "r²SCAN": 6.5, "HSE06": 6.1, "PBEsol": 6.3}, {"member": "Ta", "r²SCAN": 18.8, "HSE06": 17.0, "PBEsol": 18.9}], "agreement": {"margin": 1.0, "all methods": {"on_each_member's_sign": {"agree": 5, "disagree": 0}, "on_each_pair's_order": {"agree": 8, "disagree": 0, "too_close_to_tell": 2}}, "HSE06 against r²SCAN": {"on_each_member's_sign": {"agree": 5, "disagree": 0}, "on_each_pair's_order": {"agree": 8, "disagree": 0, "too_close_to_tell": 2}, "mean_difference": -0.46, "mean_absolute_difference_as_percent_of_the_mean_size": 4.7, "mean_absolute_difference_in_changes_between_members_as_percent_of_their_mean_size": 14.0}, "PBEsol against r²SCAN": {"on_each_member's_sign": {"agree": 5, "disagree": 0}, "on_each_pair's_order": {"agree": 8, "disagree": 0, "too_close_to_tell": 2}, "mean_difference": -0.2, "mean_absolute_difference_as_percent_of_the_mean_size": 2.9, "mean_absolute_difference_in_changes_between_members_as_percent_of_their_mean_size": 6.3}}}, {"quantity": "the guest's mean stiffness against being moved alone, as a change in per cent from that of the atom that it replaces", "methods_and_checks": ["Each value is from VASP's force constants in that method, our T-matrix for one defect, and phono3py's Boltzmann equation, with our own sum over the three lowest branches. HSE06 and PBEsol take part of their force constants from r²SCAN, so the three aren't independent. Scattering by free carriers is left out, and for dopants that give them the measured added resistivity is typically four times r²SCAN's. For other impurities r²SCAN's is typically off by a factor of 1.6, either way. Both missed our pass mark of 1.5."], "members": [{"member": "P", "r²SCAN": 72.0, "HSE06": 91.0, "PBEsol": 82.0}, {"member": "Fe", "r²SCAN": 72.0, "HSE06": 77.0, "PBEsol": 83.0}, {"member": "As", "r²SCAN": 85.0, "HSE06": 102.0, "PBEsol": 90.0}, {"member": "Sb", "r²SCAN": 122.0, "HSE06": 137.0, "PBEsol": 125.0}, {"member": "Ta", "r²SCAN": 90.0, "HSE06": 100.0, "PBEsol": 98.0}], "agreement": {"margin": 2.0, "all methods": {"on_each_member's_sign": {"agree": 5, "disagree": 0}, "on_each_pair's_order": {"agree": 8, "disagree": 0, "too_close_to_tell": 2}}, "HSE06 against r²SCAN": {"on_each_member's_sign": {"agree": 5, "disagree": 0}, "on_each_pair's_order": {"agree": 8, "disagree": 0, "too_close_to_tell": 2}, "mean_difference": 13.2, "mean_absolute_difference_as_percent_of_the_mean_size": 15.0, "mean_absolute_difference_in_changes_between_members_as_percent_of_their_mean_size": 29.7}, "PBEsol against r²SCAN": {"on_each_member's_sign": {"agree": 5, "disagree": 0}, "on_each_pair's_order": {"agree": 9, "disagree": 0, "too_close_to_tell": 1}, "mean_difference": 7.4, "mean_absolute_difference_as_percent_of_the_mean_size": 8.4, "mean_absolute_difference_in_changes_between_members_as_percent_of_their_mean_size": 17.8}}}]}